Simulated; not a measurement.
{"formula": "Rh2ZrAl", "space_group": "I4/mmm", "property": "orbital make-up of the electronic states", "method": {"name": "r²SCAN, with Löwdin's projections of the states", "program": "our DFT code", "known_error": "In our tests on 61 crystals, our DFT code and VASP agreed within 0.05 eV on a centre and 1 point on a share nine times in ten, but another choice of orbitals often changes a share by 10 to 60% of itself, and typically moves a centre by 0.1 eV, or by 0.3 for an early metal's d and 0.7 for a metal's p."}, "notes": ["Our DFT code projects the states on free atoms' orbitals, made orthogonal by Löwdin's method, and our own script averages over energy, so counts and shares are approximate.", "A shell's centre is the mean energy of the middle 80% of its filled states, over all its element's atoms, and its marks are the means around their 10% and 90% points. Its count includes its share of the bonds, so a formally empty shell has one too.", "Energies are from the Fermi level, and states are counted down to −12 eV, or −17 for Zr 4d and Al 3p. A shell may have gaps between its marks, so its centre is a mean and needn't be a level. Weight in a distant band can pull a mark far out, and the centre too.", "Densities of states are of both spins, and are converged to about 5%, except beside narrow peaks and in dips. Those at the Fermi level are averaged over about 0.1 eV, so beside a steep edge they take in its tail.", "The rest of the states lies in shells that aren't named, such as most elements' outer s, or in no orbital, as between the atoms. Most metals' empty p shells aren't projected on, so their neighbours' counts and shares take in part of that weight."], "caution": "The crystal's structure or ground state is in some doubt; see the notes after the results.", "values": {"filled_shells": {"Rh 4d": {"electrons_per_atom": 8.3, "centre_eV": -3.22, "lower_mark_eV": -4.9, "upper_mark_eV": -1.7}, "Zr 4d": {"electrons_per_atom": 2.9, "centre_eV": -3.41, "lower_mark_eV": -5.8, "upper_mark_eV": -1.0}, "Al 3p": {"electrons_per_atom": 2.2, "centre_eV": -3.66, "lower_mark_eV": -5.5, "upper_mark_eV": -0.9}}, "states_at_the_fermi_level_per_eV_per_atom": 0.29, "mean_states_per_eV_per_atom_in_ranges_from_the_fermi_level": {"−1.5 to 0 eV": 0.37, "−0.3 to 0 eV": 0.27, "0 to 0.3 eV": 0.35, "0 to 1.5 eV": 0.59}, "shares_at_the_fermi_level_percent": {"Rh 4d": 46, "Zr 4d": 26, "Al 3p": 19, "the rest": 9}, "states_at_the_fermi_level_per_eV_per_atom_of_its_element": {"Rh 4d": 0.27, "Zr 4d": 0.3, "Al 3p": 0.22}}, "structure": {"cell": {"a": 4.277, "c": 6.81}, "sites": [["Rh", "4d", 0, 0.5, 0.25], ["Zr", "2a", 0, 0, 0], ["Al", "2b", 0, 0, 0.5]], "relaxed_in": "r²SCAN", "starting_structure": "a calculated one from the Open Quantum Materials Database"}, "ground_state": {"method": "r²SCAN", "program": "our DFT code", "energy_above_hull_meV_per_atom": 0, "magnetic_order": "none"}, "notes_on_the_results": {"notes": ["Within 1.5 eV of the Fermi level the density of states, per eV and atom and averaged over about 0.1 eV, is highest (1.13) at +0.80 eV. It stays above half of that from +0.43 to +1.08 eV. Within 1.5 eV of the Fermi level it is lowest (0.26) at −0.30 eV.", "The remaining notes are on the crystal's structure and ground state.", "Learned potentials relaxed some other structures of this formula and put them higher, and DFT didn't calculate them, so one may still be lower."]}, "run_times": {"this_property": ["Our DFT code, r²SCAN single point with density of states (4 atoms, 10×10×10 k-mesh, 19×19×19 k-mesh for the density of states): 16 s on 4 vCPUs (AMD EPYC)."]}}